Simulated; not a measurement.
{"formula": "KAg2YCl6", "space_group": "R3", "property": "effective masses", "method": {"name": "r²SCAN+rVV10 without spin–orbit coupling or phonons, as the bare bands' conductivity masses, averaged over each edge's carriers at 300 K", "program": "The DFT code and BoltzTraP2 26.3.1", "known_error": "In our tests against HSE06 with spin–orbit coupling, r²SCAN's mean masses were 8% off for the electrons of 12 semiconductors and 13% off for the holes of nine, which were mostly too light."}, "notes": ["A carrier's mass is the harmonic mean over directions.", "The distance to the next band is the least at one k-point, among the states within 0.1 eV of the edge.", "Coordinates of k are in the reciprocal axes of the conventional cell.", "The remaining notes are on the crystal's structure and ground state.", "r²SCAN+rVV10 puts Cu's and Ag's filled d levels too high, so such a compound's gap is typically 1 to 2 eV too narrow, and can close."], "values": {"electron_mass_mₑ": 0.46, "electron_masses_by_direction_mₑ": {"in the ab plane": 0.46, "along c": 0.45}, "electron_density_of_states_mass_mₑ": 0.45, "effective_density_of_conduction_states_at_300_K_per_cm3": 7.6e+18, "conduction_bottom_at": "Γ", "distance_to_the_next_conduction_band_eV": 0.96, "hole_mass_mₑ": 1.8, "hole_masses_by_direction_mₑ": {"in the ab plane": 2.1, "along c": 1.4}, "hole_density_of_states_mass_mₑ": 7.6, "effective_density_of_valence_states_at_300_K_per_cm3": 5.3e+20, "valence_top_at": "zone-boundary point k = (0, 0.5, 1)", "distance_to_the_next_valence_band_eV": 0.0}, "structure": {"cell": {"a": 6.957, "c": 19.044}, "sites": [["K", "3a", 0, 0, 0], ["Ag", "3a", 0, 0, 0.1921], ["Ag", "3a", 0, 0, 0.7091], ["Y", "3a", 0, 0, 0.5165], ["Cl", "9b", 0.0086, 0.3402, 0.1108], ["Cl", "9b", 0.0713, 0.7214, 0.2717]], "relaxed_in": "r²SCAN+rVV10", "starting_structure": "a calculated one from the Alexandria database"}, "ground_state": {"method": "r²SCAN+rVV10", "program": "dft", "energy_above_hull_meV_per_atom": 45, "magnetic_order": "none"}, "run_times": {"this_property": ["r²SCAN+rVV10 single point with band energies, 3 runs (10 atoms, 50 k-points): from 12 s (bands at 1 k-point) to 14 s (bands at 40 k-points) on 4 vCPUs (Intel Xeon), summing to 39 s.", "r²SCAN+rVV10 single point with band energies, 4 runs (10 atoms, 50 k-points): from 17 s (bands at 260 k-points) to 29 s (bands at 320 k-points) on 16 vCPUs (Intel Xeon), summing to 83 s.", "BoltzTraP2, band interpolation and Boltzmann transport (10 atoms, 3 bands, 568 irreducible k-points): 20 s on 4 vCPUs (Intel Xeon).", "Together these used 26 vCPU-minutes."]}}